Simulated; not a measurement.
{"subject": "Diffusion of F along the Σ5 (210)[001] symmetric tilt boundary of Au (fcc)", "series": ["Solutes and the host's own atoms diffusing along the Σ5 (210)[001] symmetric tilt boundary of Au (fcc), in which the moving element changes", "Diffusion of F along grain boundaries of Au (fcc), in which the boundary changes", "Diffusion of F along the Σ5 (210)[001] symmetric tilt boundary of metals, in which the host changes"], "method": "Plane-wave PAW r²SCAN, at a cutoff of 570 eV, with no spin–orbit coupling, zero-point energy, tunnelling or entropy. The periodic cell has 116 sites and one defect, 8.2 Å from its images. Its size is fixed, as are the atoms at its second boundary, 13.7 Å away. The perfect crystal's cell has 108 sites, and meshes that are about as dense. A learned potential proposed the defect's forms and the hops between them, some of several atoms at once, within about 4.5 Å of the boundary. An optimiser of ours then relaxed on r²SCAN's forces the forms that might be lowest, and the forms and saddles of the lowest routes, aiming at 0.03 eV/Å, on 5 k-points and with a Gaussian smearing of 0.25 eV. Those runs had no spin. It passed by those of the host's hops that the potential, corrected by the case's DFT results, put about 0.3 eV or more under their route's top. For some lesser hop it found only a path that stays under the route's top, and no saddle. Hops in which atoms pass from site to site in a ring round the cell were left out. Each relaxed hop was traced from end to end, in steps that move no atom by more than about 1 Å, so a short one may have no points but its ends and its top. No frequencies were calculated. Each energy is a single point on 26 k-points, with a search for lower electronic states, extrapolated from a smearing of 0.15 eV. There the program solves a few k-points and interpolates to the rest, and the search's trials take a coarser mesh. The other methods are such single points on r²SCAN's deciding structures, on 26 k-points, scaled to their own volume of Au: PBEsol (510 eV, lengths × 0.9893) and RPBE (510 eV, lengths × 1.0183). Lengths, charges and moments are r²SCAN's. A route is a chain of hops that carries F on without end, at least partly along the named direction, and its migration barrier is its highest point over that defect's lowest form. A guest and its vacancy or extra atom travel together, within about half the cell's width, so routes on which they part are left out. Each activation energy counts from the lowest state in its own cell, so where the boundary binds the mover it can have a higher one than the crystal and still carry more. An activation energy adds the cost of forming that defect from the lowest state of F in the same cell, with the host's atoms taken from or given to the perfect crystal.", "known_errors": "In random cases without a gap, a second search, twice as hard and on another potential, changed the easiest direction's value by 0.03 eV on average (2% of the mean value), and by over 0.1 eV in 4 of 32, and the other direction's by 0.02 eV on average (1% of the mean value), and by over 0.1 eV in 3 of 32. In tests, mostly of metals' grain boundaries, a new search in a cell of about twice the area changed the easiest direction's value by 0.15 eV on average (8% of the mean value), and by over 0.1 eV in 7 of 12, and the other direction's by 0.13 eV on average (6% of the mean value), and by over 0.1 eV in 3 of 11. One ordered boundary or interface at 0 K isn't a real one, which is more disordered and has many routes.", "lab_check": "This sort missed its lab check, of activation energies in metals. Differences between guests in one metal were off by 0.41 eV, or 148% of their measured size. Differences between metals' self-diffusion were off by 0.50 eV, or 54% of their measured size. Most guests' measurements are of the triple product, which includes segregation, and were compared with the route's top over the guest in the perfect crystal. The median of three of our higher-energy boundaries stood for a polycrystal. Each was taken in its easiest direction, though a real polycrystal needs the harder ones too.", "clean_boundary": {"method": "r²SCAN", "crystal": "fcc", "sigma": 5, "disorientation_deg": 36.87, "energy_J_m2": 0.393, "excess_volume_A": 0.35, "work_of_separation_J_m2": 1.65, "roomiest_hole_radius_A": 2.23, "roomiest_hole_radius_in_the_bulk_A": 2.06, "repeat_in_coincidence_cells": 4, "found_by": "A search of 22,169 trials on interatomic potentials, ranked by the learned PET-MAD, varied the grains' slide, the boundary's number of atoms and its repeat, at the crystal's composition. r²SCAN relaxed the lowest candidates, and this is the lowest of those that ended soundly, or the simplest that ties with it. Another form lies within 3% of its energy."}, "in_the_perfect_crystal": [{"defect": "F on a site", "searched": {"PET-MAD": {"starts": 5, "forms": 1}, "r²SCAN": {"forms": 1}}, "forms": [{"form": "A", "F": {"neighbours_A": {"Au": [2.87, 2.87, 2.87, 2.87, 2.88, 2.88, 2.88, 2.89, 2.89, 2.89, 2.89, 2.89]}, "next_atom_beyond_those_A": 4.09, "Voronoi_volume_A3": 16.9, "from_the_nearest_Au_site_A": 0.01, "Bader_charge_e": -0.7}, "over_the_lowest_form_eV": {"r²SCAN": 0.0}}], "lowest_form_over_the_lowest_state_of_F_here_eV": {"r²SCAN": 0.0, "PBEsol": 0.0, "RPBE": 0.0}}, {"defect": "F in place of Au, with one Au vacancy", "searched": {"PET-MAD": {"starts": 20, "forms": 6, "paths": 17}, "r²SCAN": {"forms": 2, "paths": 1, "further_tops_looked_at": 3}}, "forms": [{"form": "A", "F": {"neighbours_A": {"Au": [2.49, 2.5, 2.51, 2.51]}, "next_atom_beyond_those_A": 3.22, "Voronoi_volume_A3": 20.4, "from_the_nearest_Au_site_A": 1.46, "Bader_charge_e": -0.69}, "emptiest_Au_site_before_it_was_emptied": {"neighbours_A": {"Au": [2.92, 2.92, 2.92, 2.92, 2.92, 2.92, 2.92, 2.92, 2.92, 2.92, 2.92, 2.92]}, "next_atom_beyond_those_A": 4.12, "Voronoi_volume_A3": 17.5}, "nearest_atom_to_that_site_now_A": 1.46, "F_to_that_A": 1.46, "over_the_lowest_form_eV": {"r²SCAN": 0.0}}, {"form": "B", "F": {"neighbours_A": {"Au": [2.86, 2.87, 2.88, 2.88, 2.88, 2.88, 2.88, 2.89, 2.89, 2.89, 2.91, 2.91]}, "next_atom_beyond_those_A": 4.08, "Voronoi_volume_A3": 17.0, "from_the_nearest_Au_site_A": 0.01, "Bader_charge_e": -0.7}, "emptiest_Au_site_before_it_was_emptied": {"neighbours_A": {"Au": [2.92, 2.92, 2.92, 2.92, 2.92, 2.92, 2.92, 2.92, 2.92, 2.92, 2.92, 2.92]}, "next_atom_beyond_those_A": 4.12, "Voronoi_volume_A3": 17.5}, "nearest_atom_to_that_site_now_A": 2.85, "F_to_that_A": 5.05, "over_the_lowest_form_eV": {"r²SCAN": 0.17}}], "lowest_form_over_the_lowest_state_of_F_here_eV": {"r²SCAN": 0.28, "PBEsol": 0.43, "RPBE": 0.1}, "main_hops": [{"hop": 1, "between_forms": ["A", "B"], "atoms_that_move_A": [["Au", 2.8], ["F", 1.45]], "F_at_the_top": {"neighbours_A": {"Au": [2.39, 2.42, 2.64, 2.83, 2.94]}, "next_atom_beyond_those_A": 3.04, "Voronoi_volume_A3": 18.6, "Bader_charge_e": -0.69}, "top_over_its_two_ends_eV": {"r²SCAN": [0.55, 0.37]}, "top_over_the_lowest_form_eV": {"r²SCAN": 0.55}}], "lowest_route_in_any_direction": {"hops_in_a_repeat": 4, "repeat_A": 2.91, "highest_hop": 1, "migration_barrier_eV": {"r²SCAN": 0.55, "PBEsol": 0.73, "RPBE": 0.51}}}, {"defect": "F as an interstitial", "searched": {"PET-MAD": {"starts": 23, "forms": 2, "paths": 8}, "r²SCAN": {"forms": 2, "paths": 2, "further_tops_looked_at": 1}}, "forms": [{"form": "A", "F": {"neighbours_A": {"Au": [2.25, 2.25, 2.25, 2.26]}, "next_atom_beyond_those_A": 3.38, "Voronoi_volume_A3": 15.1, "Bader_charge_e": -0.68}, "over_the_lowest_form_eV": {"r²SCAN": 0.0}}, {"form": "B", "F": {"neighbours_A": {"Au": [2.39, 2.39, 2.39, 2.39, 2.4, 2.4]}, "next_atom_beyond_those_A": 3.5, "Voronoi_volume_A3": 13.5, "Bader_charge_e": -0.71}, "over_the_lowest_form_eV": {"r²SCAN": 0.3}}], "lowest_form_over_the_lowest_state_of_F_here_eV": {"r²SCAN": 0.92, "PBEsol": 1.18, "RPBE": 0.86}, "main_hops": [{"hop": 1, "between_forms": ["A", "B"], "atoms_that_move_A": [["F", 1.79]], "F_at_the_top": {"neighbours_A": {"Au": [2.24, 2.24, 2.27]}, "next_atom_beyond_those_A": 2.61, "Voronoi_volume_A3": 13.7, "Bader_charge_e": -0.7}, "top_over_its_two_ends_eV": {"r²SCAN": [0.39, 0.09]}, "top_over_the_lowest_form_eV": {"r²SCAN": 0.39}}], "lowest_route_in_any_direction": {"hops_in_a_repeat": 2, "repeat_A": 2.91, "highest_hop": 1, "migration_barrier_eV": {"r²SCAN": 0.39, "PBEsol": 0.39, "RPBE": 0.35}}}], "at_the_boundary": [{"defect": "F on a site", "searched": {"PET-MAD": {"starts": 35, "forms": 19}, "r²SCAN": {"forms": 4}}, "forms": [{"form": "A", "F": {"height_A": 0.93, "neighbours_A": {"Au": [2.36, 2.36]}, "next_atom_beyond_those_A": 2.97, "Voronoi_volume_A3": 18.6, "from_the_nearest_Au_site_A": 0.46, "Bader_charge_e": -0.69}, "over_the_lowest_form_eV": {"r²SCAN": 0.0}}, {"form": "B", "F": {"height_A": 2.61, "neighbours_A": {"Au": [2.5, 2.51, 2.57]}, "next_atom_beyond_those_A": 2.88, "Voronoi_volume_A3": 18.4, "from_the_nearest_Au_site_A": 0.57, "Bader_charge_e": -0.69}, "over_the_lowest_form_eV": {"r²SCAN": 0.1}}], "lowest_form_over_the_lowest_state_of_F_here_eV": {"r²SCAN": 0.0, "PBEsol": 0.0, "RPBE": 0.0}}, {"defect": "F in place of Au, with one Au vacancy", "searched": {"PET-MAD": {"starts": 292, "forms": 326, "paths": 939}, "r²SCAN": {"forms": 40, "paths": 23, "further_tops_looked_at": 60}}, "forms": [{"form": "A", "F": {"height_A": 0.92, "neighbours_A": {"Au": [2.38, 2.39]}, "next_atom_beyond_those_A": 2.79, "Voronoi_volume_A3": 20.0, "from_the_nearest_Au_site_A": 0.84, "Bader_charge_e": -0.69}, "emptiest_Au_site_before_it_was_emptied": {"height_A": 0.56, "neighbours_A": {"Au": [2.73, 2.76, 2.8, 2.8, 2.82, 2.84, 2.84, 2.88, 2.95, 2.95]}, "next_atom_beyond_those_A": 3.8, "Voronoi_volume_A3": 17.5}, "nearest_atom_to_that_site_now_A": 1.96, "F_to_that_A": 1.96, "host_atoms_well_off_their_sites": 1, "over_the_lowest_form_eV": {"r²SCAN": 0.0}}, {"form": "B", "F": {"height_A": 0.94, "neighbours_A": {"Au": [2.33, 2.37]}, "next_atom_beyond_those_A": 3.03, "Voronoi_volume_A3": 18.7, "from_the_nearest_Au_site_A": 0.4, "Bader_charge_e": -0.69}, "emptiest_Au_site_before_it_was_emptied": {"height_A": 2.51, "neighbours_A": {"Au": [2.73, 2.73, 2.79, 2.79, 2.8, 2.81, 2.91, 2.91, 2.91, 2.91, 3.33]}, "next_atom_beyond_those_A": 3.83, "Voronoi_volume_A3": 17.2}, "nearest_atom_to_that_site_now_A": 2.42, "F_to_that_A": 5.31, "over_the_lowest_form_eV": {"r²SCAN": 0.04}}, {"form": "C", "F": {"height_A": 0.79, "neighbours_A": {"Au": [2.32, 2.39]}, "next_atom_beyond_those_A": 2.96, "Voronoi_volume_A3": 18.6, "from_the_nearest_Au_site_A": 0.56, "Bader_charge_e": -0.69}, "emptiest_Au_site_before_it_was_emptied": {"height_A": 2.51, "neighbours_A": {"Au": [2.73, 2.73, 2.79, 2.79, 2.8, 2.81, 2.91, 2.91, 2.91, 2.91, 3.33]}, "next_atom_beyond_those_A": 3.83, "Voronoi_volume_A3": 17.2}, "nearest_atom_to_that_site_now_A": 2.54, "F_to_that_A": 5.48, "over_the_lowest_form_eV": {"r²SCAN": 0.06}}, {"form": "D", "F": {"height_A": 0.94, "neighbours_A": {"Au": [2.36, 2.42]}, "next_atom_beyond_those_A": 3.07, "Voronoi_volume_A3": 20.8, "from_the_nearest_Au_site_A": 1.09, "Bader_charge_e": -0.69}, "emptiest_Au_site_before_it_was_emptied": {"height_A": 0.56, "neighbours_A": {"Au": [2.73, 2.76, 2.8, 2.8, 2.82, 2.84, 2.84, 2.88, 2.95, 2.95]}, "next_atom_beyond_those_A": 3.8, "Voronoi_volume_A3": 17.5}, "nearest_atom_to_that_site_now_A": 1.68, "F_to_that_A": 1.68, "over_the_lowest_form_eV": {"r²SCAN": 0.1}}, {"form": "E", "F": {"height_A": 1.97, "neighbours_A": {"Au": [2.38, 2.42, 2.42]}, "next_atom_beyond_those_A": 2.99, "Voronoi_volume_A3": 17.4, "from_the_nearest_Au_site_A": 1.27, "Bader_charge_e": -0.69}, "emptiest_Au_site_before_it_was_emptied": {"height_A": 1.34, "neighbours_A": {"Au": [2.73, 2.76, 2.86, 2.87, 2.9, 2.9, 2.92, 2.92, 3.33, 3.33, 3.36, 3.36]}, "next_atom_beyond_those_A": 4.02, "Voronoi_volume_A3": 19.2}, "nearest_atom_to_that_site_now_A": 1.54, "F_to_that_A": 1.62, "host_atoms_well_off_their_sites": 1, "over_the_lowest_form_eV": {"r²SCAN": 0.18}}, {"form": "F", "F": {"height_A": 0.3, "neighbours_A": {"Au": [2.21, 2.5, 2.83]}, "next_atom_beyond_those_A": 3.32, "Voronoi_volume_A3": 21.8, "from_the_nearest_Au_site_A": 1.41, "Bader_charge_e": -0.69}, "emptiest_Au_site_before_it_was_emptied": {"height_A": 0.49, "neighbours_A": {"Au": [2.73, 2.75, 2.8, 2.84, 2.84, 2.85, 2.87, 2.91, 3.05, 3.23, 3.33]}, "next_atom_beyond_those_A": 4.04, "Voronoi_volume_A3": 18.3}, "nearest_atom_to_that_site_now_A": 1.53, "F_to_that_A": 1.53, "host_atoms_well_off_their_sites": 2, "over_the_lowest_form_eV": {"r²SCAN": 0.26}}, {"form": "G", "F": {"height_A": 1.8, "neighbours_A": {"Au": [2.41, 2.45, 2.49]}, "next_atom_beyond_those_A": 2.76, "Voronoi_volume_A3": 17.4, "from_the_nearest_Au_site_A": 0.54, "Bader_charge_e": -0.69}, "emptiest_Au_site_before_it_was_emptied": {"height_A": 0.56, "neighbours_A": {"Au": [2.73, 2.76, 2.8, 2.8, 2.82, 2.84, 2.84, 2.88, 2.95, 2.95]}, "next_atom_beyond_those_A": 3.8, "Voronoi_volume_A3": 17.5}, "nearest_atom_to_that_site_now_A": 2.39, "F_to_that_A": 2.39, "over_the_lowest_form_eV": {"r²SCAN": 0.28}}, {"form": "H", "F": {"height_A": 1.87, "neighbours_A": {"Au": [2.36, 2.4, 2.5]}, "next_atom_beyond_those_A": 2.98, "Voronoi_volume_A3": 21.2, "from_the_nearest_Au_site_A": 1.6, "Bader_charge_e": -0.68}, "emptiest_Au_site_before_it_was_emptied": {"height_A": 0.61, "neighbours_A": {"Au": [2.84, 2.84, 2.84, 2.84, 2.91, 2.91, 2.91, 2.91]}, "next_atom_beyond_those_A": 3.33, "Voronoi_volume_A3": 20.0}, "nearest_atom_to_that_site_now_A": 2.03, "F_to_that_A": 2.03, "host_atoms_well_off_their_sites": 2, "over_the_lowest_form_eV": {"r²SCAN": 0.37}}, {"form": "I", "F": {"height_A": 0.5, "neighbours_A": {"Au": [2.27, 2.44, 2.44, 2.75]}, "next_atom_beyond_those_A": 3.19, "Voronoi_volume_A3": 21.6, "from_the_nearest_Au_site_A": 1.98, "Bader_charge_e": -0.69}, "emptiest_Au_site_before_it_was_emptied": {"height_A": 2.22, "neighbours_A": {"Au": [2.86, 2.86, 2.87, 2.88, 2.89, 2.89, 2.96, 2.96, 2.96, 2.98, 3.22, 3.23]}, "next_atom_beyond_those_A": 4.02, "Voronoi_volume_A3": 18.3}, "nearest_atom_to_that_site_now_A": 2.07, "F_to_that_A": 2.07, "over_the_lowest_form_eV": {"r²SCAN": 0.39}}], "lowest_form_over_the_lowest_state_of_F_here_eV": {"r²SCAN": 0.21, "PBEsol": 0.28, "RPBE": 0.09}, "main_hops": [{"hop": 1, "between_forms": ["D", "I"], "atoms_that_move_A": [["Au", 2.99], ["F", 1.47]], "F_at_the_top": {"height_A": 1.09, "neighbours_A": {"Au": [2.34, 2.6, 2.72, 2.76, 2.94, 3.07]}, "next_atom_beyond_those_A": 3.1, "Voronoi_volume_A3": 17.9, "Bader_charge_e": -0.69}, "top_over_its_two_ends_eV": {"r²SCAN": [0.4, 0.12]}, "top_over_the_lowest_form_eV": {"r²SCAN": 0.51}}, {"hop": 2, "between_forms": ["one that isn't listed", "one that isn't listed"], "atoms_that_move_A": [["Au", 2.59], ["Au", 2.59], ["Au", 1.39], ["Au", 0.8]], "Au_at_the_top": {"height_A": 2.22, "neighbours_A": {"F": [2.47], "Au": [2.74, 2.77, 2.81, 2.83, 2.85, 2.89, 3.04, 3.16]}, "next_atom_beyond_those_A": 3.46, "Voronoi_volume_A3": 18.9, "Bader_charge_e": 0.11}, "top_over_the_lowest_form_eV": {"r²SCAN": 0.51}}, {"hop": 3, "between_forms": ["one that isn't listed", "one that isn't listed"], "atoms_that_move_A": [["Au", 2.65], ["F", 0.89]], "F_at_the_top": {"height_A": 0.61, "neighbours_A": {"Au": [2.28, 2.48]}, "next_atom_beyond_those_A": 2.8, "Voronoi_volume_A3": 18.9, "Bader_charge_e": -0.7}, "top_over_the_lowest_form_eV": {"r²SCAN": 0.52}}, {"hop": 4, "between_forms": ["G", "E"], "atoms_that_move_A": [["Au", 2.05], ["Au", 1.35], ["F", 0.91]], "F_at_the_top": {"height_A": 2.02, "neighbours_A": {"Au": [2.4, 2.54, 2.57, 2.59, 2.59]}, "next_atom_beyond_those_A": 2.96, "Voronoi_volume_A3": 16.7, "Bader_charge_e": -0.69}, "top_over_its_two_ends_eV": {"r²SCAN": [0.24, 0.34]}, "top_over_the_lowest_form_eV": {"r²SCAN": 0.52}}, {"hop": 5, "between_forms": ["one that isn't listed", "I"], "atoms_that_move_A": [["Au", 2.54]], "Au_at_the_top": {"height_A": 0.32, "neighbours_A": {"F": [2.41], "Au": [2.77, 2.78, 2.8, 2.81, 2.91, 3.1]}, "next_atom_beyond_those_A": 3.27, "Voronoi_volume_A3": 20.0, "Bader_charge_e": 0.14}, "top_over_the_lowest_form_eV": {"r²SCAN": 0.54}}, {"hop": 6, "between_forms": ["one that isn't listed", "one that isn't listed"], "atoms_that_move_A": [["Au", 2.38], ["F", 1.32]], "F_at_the_top": {"height_A": 0.99, "neighbours_A": {"Au": [2.36, 2.38, 2.45, 2.7]}, "next_atom_beyond_those_A": 3.09, "Voronoi_volume_A3": 17.6, "Bader_charge_e": -0.69}, "top_over_the_lowest_form_eV": {"r²SCAN": 0.55}}, {"hop": 7, "between_forms": ["one that isn't listed", "one that isn't listed"], "atoms_that_move_A": [["Au", 2.09], ["F", 0.81]], "F_at_the_top": {"height_A": 0.44, "neighbours_A": {"Au": [2.29, 2.32]}, "next_atom_beyond_those_A": 2.85, "Voronoi_volume_A3": 20.7, "Bader_charge_e": -0.68}, "top_over_the_lowest_form_eV": {"r²SCAN": 0.55}}, {"hop": 8, "between_forms": ["one that isn't listed", "one that isn't listed"], "atoms_that_move_A": [["Au", 2.12], ["F", 0.85]], "F_at_the_top": {"height_A": 0.44, "neighbours_A": {"Au": [2.28, 2.33]}, "next_atom_beyond_those_A": 2.85, "Voronoi_volume_A3": 20.7, "Bader_charge_e": -0.68}, "top_over_the_lowest_form_eV": {"r²SCAN": 0.56}}, {"hop": 9, "between_forms": ["H", "F"], "atoms_that_move_A": [["Au", 3.88], ["F", 1.68]], "F_at_the_top": {"height_A": 1.0, "neighbours_A": {"Au": [2.3, 2.52]}, "next_atom_beyond_those_A": 2.78, "Voronoi_volume_A3": 18.4, "Bader_charge_e": -0.69}, "top_over_its_two_ends_eV": {"r²SCAN": [0.24, 0.36]}, "top_over_the_lowest_form_eV": {"r²SCAN": 0.61}}], "lowest_route_along_[001]": {"highest_hop": 9, "migration_barrier_eV": {"r²SCAN": 0.61, "PBEsol": 0.71, "RPBE": 0.5}}, "lowest_route_along_[1-20]": {"hops_in_a_repeat": 24, "repeat_A": {"[001]": 0.0, "[1-20]": 9.22}, "highest_hop": 5, "migration_barrier_eV": {"r²SCAN": 0.54, "PBEsol": 0.62, "RPBE": 0.58}}}, {"defect": "F as an interstitial", "searched": {"PET-MAD": {"starts": 132, "forms": 75, "paths": 887}, "r²SCAN": {"forms": 19, "paths": 8, "further_tops_looked_at": 94}}, "forms": [{"form": "A", "F": {"height_A": 3.72, "neighbours_A": {"Au": [2.3, 2.53, 2.59, 2.65, 2.8, 2.82, 2.83, 2.87]}, "next_atom_beyond_those_A": 3.16, "Voronoi_volume_A3": 15.7, "Bader_charge_e": -0.69}, "host_atoms_well_off_their_sites": 1, "over_the_lowest_form_eV": {"r²SCAN": 0.0}}, {"form": "B", "F": {"height_A": 1.64, "neighbours_A": {"Au": [2.22, 2.4, 2.44, 2.51]}, "next_atom_beyond_those_A": 3.05, "Voronoi_volume_A3": 16.3, "Bader_charge_e": -0.68}, "over_the_lowest_form_eV": {"r²SCAN": 0.03}}, {"form": "C", "F": {"height_A": 0.41, "neighbours_A": {"Au": [2.29, 2.29, 2.44, 2.53]}, "next_atom_beyond_those_A": 2.83, "Voronoi_volume_A3": 15.5, "Bader_charge_e": -0.69}, "over_the_lowest_form_eV": {"r²SCAN": 0.05}}, {"form": "D", "F": {"height_A": 0.69, "neighbours_A": {"Au": [2.32, 2.34, 2.35]}, "next_atom_beyond_those_A": 2.65, "Voronoi_volume_A3": 15.9, "Bader_charge_e": -0.69}, "over_the_lowest_form_eV": {"r²SCAN": 0.09}}, {"form": "E", "F": {"height_A": 1.11, "neighbours_A": {"Au": [2.4, 2.41, 2.42, 2.59, 2.69, 2.71, 2.98]}, "next_atom_beyond_those_A": 3.19, "Voronoi_volume_A3": 15.5, "Bader_charge_e": -0.69}, "over_the_lowest_form_eV": {"r²SCAN": 0.12}}, {"form": "F", "F": {"height_A": 0.73, "neighbours_A": {"Au": [2.35, 2.41, 2.45, 2.66, 2.69, 2.84]}, "next_atom_beyond_those_A": 3.05, "Voronoi_volume_A3": 15.5, "Bader_charge_e": -0.68}, "over_the_lowest_form_eV": {"r²SCAN": 0.2}}, {"form": "G", "F": {"height_A": 1.49, "neighbours_A": {"Au": [2.19, 2.51, 2.51, 2.65, 2.75, 2.77, 2.93]}, "next_atom_beyond_those_A": 3.13, "Voronoi_volume_A3": 16.0, "Bader_charge_e": -0.68}, "over_the_lowest_form_eV": {"r²SCAN": 0.22}}, {"form": "H", "F": {"height_A": 2.16, "neighbours_A": {"Au": [2.28, 2.34, 2.35, 2.39]}, "next_atom_beyond_those_A": 2.86, "Voronoi_volume_A3": 15.8, "Bader_charge_e": -0.68}, "over_the_lowest_form_eV": {"r²SCAN": 0.23}}, {"form": "I", "F": {"height_A": 2.15, "neighbours_A": {"Au": [2.28, 2.33, 2.34, 2.41]}, "next_atom_beyond_those_A": 2.86, "Voronoi_volume_A3": 15.9, "Bader_charge_e": -0.68}, "over_the_lowest_form_eV": {"r²SCAN": 0.24}}], "lowest_form_over_the_lowest_state_of_F_here_eV": {"r²SCAN": 0.29, "PBEsol": 0.35, "RPBE": 0.33}, "main_hops": [{"hop": 1, "between_forms": ["F", "D"], "atoms_that_move_A": [["F", 1.78], ["Au", 0.82], ["Au", 0.81]], "F_at_the_top": {"height_A": 1.02, "neighbours_A": {"Au": [2.4, 2.45, 2.57, 2.59, 2.61, 2.74, 2.81, 2.87, 2.89]}, "next_atom_beyond_those_A": 3.62, "Voronoi_volume_A3": 14.7, "Bader_charge_e": -0.69}, "top_over_its_two_ends_eV": {"r²SCAN": [0.04, 0.15]}, "top_over_the_lowest_form_eV": {"r²SCAN": 0.24}}, {"hop": 2, "between_forms": ["H", "E"], "atoms_that_move_A": [["F", 1.95]], "F_at_the_top": {"height_A": 1.75, "neighbours_A": {"Au": [2.24, 2.3, 2.36, 2.63, 2.75]}, "next_atom_beyond_those_A": 3.2, "Voronoi_volume_A3": 16.2, "Bader_charge_e": -0.69}, "top_over_its_two_ends_eV": {"r²SCAN": [0.03, 0.13]}, "top_over_the_lowest_form_eV": {"r²SCAN": 0.26}}, {"hop": 3, "between_forms": ["I", "C"], "atoms_that_move_A": [["F", 3.66]], "F_at_the_top": {"height_A": 1.77, "neighbours_A": {"Au": [2.24, 2.29, 2.35, 2.66, 2.74]}, "next_atom_beyond_those_A": 3.18, "Voronoi_volume_A3": 16.2, "Bader_charge_e": -0.69}, "top_over_its_two_ends_eV": {"r²SCAN": [0.03, 0.22]}, "top_over_the_lowest_form_eV": {"r²SCAN": 0.27}}, {"hop": 4, "between_forms": ["D", "F"], "atoms_that_move_A": [["F", 3.34]], "F_at_the_top": {"height_A": 0.22, "neighbours_A": {"Au": [2.21, 2.33, 2.53, 2.59]}, "next_atom_beyond_those_A": 2.91, "Voronoi_volume_A3": 17.0, "Bader_charge_e": -0.68}, "top_over_its_two_ends_eV": {"r²SCAN": [0.21, 0.11]}, "top_over_the_lowest_form_eV": {"r²SCAN": 0.3}}, {"hop": 5, "between_forms": ["G", "H"], "atoms_that_move_A": [["F", 1.37]], "F_at_the_top": {"height_A": 2.08, "neighbours_A": {"Au": [2.24, 2.4, 2.45]}, "next_atom_beyond_those_A": 2.7, "Voronoi_volume_A3": 14.6, "Bader_charge_e": -0.68}, "top_over_its_two_ends_eV": {"r²SCAN": [0.1, 0.1]}, "top_over_the_lowest_form_eV": {"r²SCAN": 0.32}}, {"hop": 6, "between_forms": ["I", "G"], "atoms_that_move_A": [["F", 1.4]], "F_at_the_top": {"height_A": 2.05, "neighbours_A": {"Au": [2.23, 2.39, 2.48, 2.68, 2.69, 2.77, 2.78]}, "next_atom_beyond_those_A": 2.96, "Voronoi_volume_A3": 14.6, "Bader_charge_e": -0.68}, "top_over_its_two_ends_eV": {"r²SCAN": [0.09, 0.11]}, "top_over_the_lowest_form_eV": {"r²SCAN": 0.33}}], "lowest_route_along_[001]": {"hops_in_a_repeat": 6, "repeat_A": {"[001]": 8.25, "[1-20]": 0.0}, "highest_hop": 6, "migration_barrier_eV": {"r²SCAN": 0.33, "PBEsol": 0.36, "RPBE": 0.28}}, "lowest_route_along_[1-20]": {"hops_in_a_repeat": 4, "repeat_A": {"[001]": 0.0, "[1-20]": 9.22}, "highest_hop": 4, "migration_barrier_eV": {"r²SCAN": 0.3, "PBEsol": 0.34, "RPBE": 0.15}}}], "result": {"in the perfect crystal": {"carried_in_r²SCAN_by": "F in place of Au, with one Au vacancy", "activation_energy_eV": {"r²SCAN": 0.83, "PBEsol": 1.16, "RPBE": 0.61}}, "along [001]": {"carried_in_r²SCAN_by": "F as an interstitial", "activation_energy_eV": {"r²SCAN": 0.62, "PBEsol": 0.71, "RPBE": 0.59}}, "along [1-20]": {"carried_in_r²SCAN_by": "F as an interstitial", "activation_energy_eV": {"r²SCAN": 0.6, "PBEsol": 0.69, "RPBE": 0.49}}, "segregation_energy_eV_negative_if_bound": {"r²SCAN": -0.34, "PBEsol": -0.46, "RPBE": -0.34}, "easiest_top_over_the_lowest_state_in_the_perfect_crystal_eV": {"r²SCAN": 0.26, "PBEsol": 0.24, "RPBE": 0.14}, "easiest_direction_less_the_perfect_crystal_eV": {"r²SCAN": -0.23, "PBEsol": -0.47, "RPBE": -0.12}, "agreement": "The methods agree on the sign. In r²SCAN, PBEsol and RPBE the activation energy is lower along the boundary. They span 0.35 eV, or 74% of the largest.", "with_the_segregation_energy_counted": {"about": "That difference plus the segregation energy is the change in the activation energy of the flux of F, while it's dilute and in equilibrium with the perfect crystal. A strongly bound one soon fills its sites, and then gains less.", "easiest_direction_less_the_perfect_crystal_eV": {"r²SCAN": -0.57, "PBEsol": -0.92, "RPBE": -0.47}, "agreement": "The methods agree on the sign. In r²SCAN, PBEsol and RPBE that flux has a lower activation energy along the boundary. They span 0.45 eV, or 49% of the largest."}, "log10_rates": {"about": "The common logarithm of (kT/h) exp(−E/kT), per second, with that activation energy as E. The prefactor is assumed, and entropies and correlation are left out, so it may be off by a few powers of ten.", "at_100_C": {"easiest direction": {"r²SCAN": 4.8, "PBEsol": 3.6, "RPBE": 6.3, "spread": 2.7}, "perfect crystal": {"r²SCAN": 1.7, "PBEsol": -2.8, "RPBE": 4.7, "spread": 7.5}}, "at_400_C": {"easiest direction": {"r²SCAN": 8.7, "PBEsol": 8.0, "RPBE": 9.5, "spread": 1.5}, "perfect crystal": {"r²SCAN": 6.9, "PBEsol": 4.5, "RPBE": 8.6, "spread": 4.1}}}}, "structures": {"of": "F as an interstitial, at the boundary, relaxed in r²SCAN", "cell_A": [[8.249, 0.0, 0.0], [0.0, 9.2226, 0.0], [0.0, 0.0, 27.4484]], "boundary_at_z_A": 13.72, "symbols": "Au Au Au Au Au Au Au Au Au Au Au Au Au Au Au Au Au Au Au Au Au Au Au Au Au Au Au Au Au Au Au Au Au Au Au Au Au Au Au Au Au Au Au Au Au Au Au Au Au Au Au Au Au Au Au Au Au Au Au Au Au Au Au Au Au Au Au Au Au Au Au Au Au Au Au Au Au Au Au Au Au Au Au Au Au Au Au Au Au Au Au Au Au Au Au Au Au Au Au Au Au Au Au Au Au Au Au Au Au Au Au Au Au Au Au Au F", "lowest_form_A": [[4.62, 3.72, 0.49], [1.56, 3.72, 0.5], [7.22, 8.39, 0.56], [3.09, 1.33, 0.61], [7.22, 1.81, 1.34], [5.21, 6.38, 1.35], [0.98, 6.38, 1.35], [0.98, 1.77, 26.1], [5.21, 1.76, 26.1], [7.22, 6.43, 26.11], [3.09, 5.94, 26.84], [7.22, 3.78, 26.89], [1.56, 8.34, 26.95], [4.62, 8.33, 26.95], [5.06, 0.03, 2.18], [1.12, 0.03, 2.18], [7.22, 4.54, 2.21], [3.1, 4.74, 2.51], [5.13, 2.75, 3.11], [1.06, 2.75, 3.1], [3.09, 7.46, 3.13], [7.22, 7.35, 3.18], [3.1, 0.98, 3.99], [7.22, 0.91, 4.04], [5.21, 5.52, 4.15], [0.98, 5.52, 4.15], [1.04, 8.3, 4.98], [5.15, 8.32, 4.95], [7.22, 3.65, 5.02], [3.11, 3.65, 5.09], [5.16, 1.84, 5.9], [1.03, 1.84, 5.88], [3.1, 6.43, 5.92], [7.23, 6.44, 5.96], [3.09, 0.0, 6.8], [7.23, 0.0, 6.8], [1.03, 4.56, 6.87], [5.17, 4.61, 6.92], [1.05, 7.35, 7.73], [5.15, 7.39, 7.67], [7.2, 2.74, 7.8], [3.13, 2.75, 7.82], [5.16, 0.85, 8.65], [1.04, 0.96, 8.62], [3.08, 5.49, 8.71], [7.25, 5.48, 8.71], [7.29, 8.27, 9.54], [3.05, 8.26, 9.56], [1.04, 3.64, 9.64], [5.17, 3.61, 9.69], [1.05, 6.46, 10.49], [5.16, 6.14, 12.28], [7.14, 1.76, 10.57], [3.2, 1.76, 10.58], [5.17, 8.9, 11.27], [1.05, 0.11, 11.38], [7.19, 4.43, 11.46], [3.15, 4.43, 11.46], [7.51, 7.61, 12.54], [2.83, 7.62, 12.56], [1.04, 2.71, 12.35], [5.17, 3.37, 13.2], [1.05, 5.38, 13.04], [6.62, 0.93, 13.25], [3.74, 0.93, 13.26], [3.43, 5.5, 14.36], [6.91, 5.52, 14.37], [1.05, 0.78, 14.23], [5.17, 7.86, 14.57], [1.04, 7.37, 15.04], [3.06, 2.81, 15.12], [7.28, 2.81, 15.12], [3.15, 9.22, 15.95], [7.19, 9.22, 15.95], [1.04, 4.66, 15.94], [5.17, 4.51, 16.23], [3.11, 6.49, 16.94], [7.22, 6.49, 16.94], [5.17, 1.78, 16.9], [1.04, 1.85, 16.92], [5.17, 8.27, 17.73], [1.04, 8.32, 17.81], [3.05, 3.71, 17.88], [7.28, 3.7, 17.89], [7.22, 0.93, 18.74], [3.11, 0.93, 18.75], [1.04, 5.56, 18.81], [5.16, 5.57, 18.84], [3.1, 7.39, 19.66], [7.22, 7.4, 19.67], [5.16, 2.79, 19.68], [1.05, 2.77, 19.7], [5.16, 9.23, 20.56], [1.03, 9.22, 20.57], [7.23, 4.63, 20.64], [3.1, 4.63, 20.65], [7.22, 1.86, 21.49], [3.1, 1.85, 21.53], [1.03, 6.47, 21.57], [5.16, 6.47, 21.57], [3.1, 8.29, 22.37], [7.22, 8.28, 22.43], [5.15, 3.71, 22.47], [1.04, 3.71, 22.47], [0.98, 0.93, 23.3], [5.21, 0.93, 23.3], [7.22, 5.52, 23.4], [3.1, 5.6, 23.45], [7.22, 2.76, 24.27], [3.1, 2.86, 24.31], [1.06, 7.37, 24.34], [5.13, 7.38, 24.34], [3.09, 0.15, 24.95], [7.22, 9.16, 25.24], [1.12, 4.64, 25.27], [5.07, 4.65, 25.27], [5.2, 6.41, 10.0]], "top_of_the_easiest_route_A": [[4.62, 3.72, 0.49], [1.56, 3.72, 0.5], [7.22, 8.39, 0.56], [3.09, 1.33, 0.61], [7.22, 1.81, 1.34], [5.21, 6.38, 1.35], [0.98, 6.38, 1.35], [0.98, 1.77, 26.1], [5.21, 1.76, 26.1], [7.22, 6.43, 26.11], [3.09, 5.94, 26.84], [7.22, 3.78, 26.89], [1.56, 8.34, 26.95], [4.62, 8.33, 26.95], [5.07, 0.03, 2.17], [1.12, 0.03, 2.17], [7.22, 4.55, 2.19], [3.1, 4.75, 2.49], [5.13, 2.75, 3.1], [1.07, 2.75, 3.09], [3.1, 7.47, 3.12], [7.22, 7.36, 3.17], [3.1, 0.97, 3.98], [7.23, 0.9, 4.04], [5.23, 5.52, 4.12], [0.99, 5.52, 4.14], [1.05, 8.3, 4.96], [5.16, 8.3, 4.97], [7.24, 3.64, 4.99], [3.1, 3.65, 5.06], [5.18, 1.83, 5.86], [1.05, 1.82, 5.86], [3.12, 6.44, 5.89], [7.23, 6.45, 5.93], [3.11, -0.02, 6.79], [7.24, -0.02, 6.8], [1.05, 4.57, 6.86], [5.18, 4.59, 6.83], [1.07, 7.34, 7.71], [5.18, 7.35, 7.74], [7.26, 2.73, 7.74], [3.1, 2.72, 7.77], [5.18, 0.9, 8.6], [1.06, 0.89, 8.65], [3.11, 5.5, 8.66], [7.27, 5.49, 8.68], [7.29, 8.25, 9.54], [3.1, 8.27, 9.53], [1.05, 3.66, 9.64], [5.19, 3.66, 9.5], [1.06, 6.44, 10.49], [5.22, 6.32, 10.52], [7.32, 1.77, 10.49], [3.06, 1.78, 10.53], [5.2, 9.06, 11.23], [1.08, -0.04, 11.55], [7.22, 4.57, 11.55], [3.17, 4.54, 11.44], [7.29, 7.35, 12.32], [3.16, 7.3, 12.24], [1.07, 2.71, 12.42], [5.26, 2.69, 12.05], [1.1, 5.4, 13.14], [6.84, 0.78, 13.25], [3.52, 0.74, 13.22], [3.42, 5.8, 14.5], [6.83, 5.51, 14.32], [1.05, 0.75, 14.38], [5.24, 7.87, 14.24], [1.01, 7.34, 15.14], [2.93, 2.67, 15.21], [7.29, 2.82, 15.08], [3.28, 9.08, 15.92], [7.11, 9.15, 15.95], [1.05, 4.64, 15.97], [5.17, 4.59, 16.29], [3.09, 6.47, 17.1], [7.21, 6.46, 16.95], [5.18, 1.8, 16.84], [1.01, 1.81, 17.0], [5.18, 8.26, 17.82], [1.03, 8.3, 17.84], [3.07, 3.67, 17.9], [7.27, 3.67, 17.89], [7.2, 0.9, 18.74], [3.12, 0.89, 18.72], [1.01, 5.52, 18.83], [5.17, 5.55, 18.91], [3.08, 7.38, 19.74], [7.23, 7.38, 19.7], [5.15, 2.75, 19.68], [1.04, 2.74, 19.72], [5.17, 9.22, 20.59], [1.03, 9.22, 20.58], [7.22, 4.6, 20.66], [3.09, 4.6, 20.66], [7.21, 1.84, 21.5], [3.1, 1.83, 21.52], [1.02, 6.45, 21.59], [5.16, 6.46, 21.61], [3.1, 8.28, 22.41], [7.22, 8.27, 22.45], [5.15, 3.69, 22.48], [1.04, 3.7, 22.48], [0.98, 0.92, 23.31], [5.21, 0.92, 23.32], [7.22, 5.51, 23.42], [3.09, 5.59, 23.46], [7.22, 2.75, 24.28], [3.1, 2.86, 24.31], [1.06, 7.37, 24.36], [5.12, 7.37, 24.36], [3.09, 0.16, 24.96], [7.22, 9.16, 25.25], [1.12, 4.64, 25.27], [5.07, 4.64, 25.27], [4.63, 12.87, 13.95]]}, "run_times": ["search for forms and paths on the learned potential PET-MAD, 33 runs (107 to 117 atoms): 2 to 558 s each on 8 vCPUs (AMD EPYC, Intel Xeon).", "search for forms and paths on the learned potential PET-MAD, 2 runs (115 to 117 atoms): 3,670 to 3,932 s each on 16 vCPUs (AMD EPYC, Intel Xeon).", "force constants on the learned potential PET-MAD, from which DFT's optimiser starts, 34 runs (115 to 117 atoms): 32 to 213 s each on 8 vCPUs (AMD EPYC, Intel Xeon).", "r²SCAN relaxations of forms, paths and saddles in the DFT code, 48 runs (115 to 117 atoms): 16 to 257 s each on one H100.", "r²SCAN single point, with a search for lower electronic states, in the DFT code, 44 runs (107 to 117 atoms): 44 to 58 s each on one H100.", "PBEsol stresses of the perfect crystal, for its lattice, in the DFT code (1 atoms): 5 s on 16 vCPUs (AMD EPYC).", "PBEsol single point, with a search for lower electronic states, in the DFT code, 17 runs (107 to 117 atoms): 24 to 41 s each on one H100.", "RPBE stresses of the perfect crystal, for its lattice, in the DFT code (1 atoms): 8 s on 16 vCPUs (AMD EPYC).", "RPBE single point, with a search for lower electronic states, in the DFT code, 17 runs (107 to 117 atoms): 15 to 34 s each on one H100.", "PBEsol single point, with a search for lower electronic states, in the DFT code, 2 runs (108 to 116 atoms): 164 to 525 s each on 16 vCPUs (Intel Xeon 6975P-C).", "RPBE single point, with a search for lower electronic states, in the DFT code, 2 runs (108 to 116 atoms): 432 to 705 s each on 16 vCPUs (AMD EPYC 9755, Intel Xeon Platinum 8124M).", "r²SCAN relaxations of forms, paths and saddles in the DFT code, 9 runs (107 to 109 atoms): 181 to 1,496 s each on 16 vCPUs (AMD EPYC 9755, Intel Xeon 6975P-C, Intel Xeon Platinum 8259CL)."]}